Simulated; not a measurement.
{"formula": "YbAgMo2O8", "space_group": "I-4", "property": "relaxed structure and formation energy", "method": {"name": "r²SCAN", "program": "dft", "known_error": "On oxides and halides in our tests, it missed measured formation enthalpies by 0.07 eV per atom and volumes by 1% on average. Its competing phases and elements may have used any of our builds. Put on one zero, their energies agreed within 0.13 meV per atom in nine of ten, but about one magnetic run in fifty ended in another state."}, "notes": ["A learned potential took the relaxation's first steps, and DFT finished it. No distortion of lower symmetry was looked for, except any that an order of spins or orbitals brings, so the crystal may be unstable against one.", "The values with spin–orbit coupling rest on a further run, with no atom moved and the spins started along c. All the others leave it out.", "The hull is built from a list of measured and predicted phases of these elements, in the same method. Most of those were relaxed by a learned potential and then loosely by DFT, which in a few left the potential's cell as it was.", "In our tests the cohesive energies of 22 transition metals missed by 0.4 eV per atom on average, and a compound carries its elements' errors in proportion.", "A label such as Mo1 counts that element's sites, in the structure's order.", "The formation energy is relative to fcc Ag, fcc Yb, bcc Mo and O₂ molecules.", "Our list of phases has no other structure of this formula, so none was compared.", "r²SCAN binds trivalent Yb too weakly, by about 0.6 eV for each Yb atom beyond its usual error, and divalent YbCl₂ by 0.4, in our tests against measurement. It also puts Yb's filled 4f levels too high, which narrows the gap of a compound of divalent Yb or closes it.", "Beside the open 4f shell of trivalent Ce, Eu or Yb, the gap in r²SCAN usually opens at the 4f levels, and was 4 to 8 times too narrow in our tests on five oxides.", "r²SCAN can choose the wrong magnetic order, or give one to a crystal that really has none."], "values": {"formation_energy_eV_per_atom": -2.23, "energy_above_hull_meV_per_atom": 0, "cohesive_energy_eV_per_atom": 5.47, "band_gap_eV": 0.13, "gap_is_direct": false, "least_direct_gap_eV": 0.15, "density_g_per_cm3": 6.61, "volume_Å3_per_atom": 12.58, "magnetic_order": "ferromagnetic", "kind_of_order_is_decided_in_this_method": true, "net_moment_μB_per_formula_unit": 1.0, "formation_energy_with_spin_orbit_eV_per_atom": -2.238, "band_gap_with_spin_orbit_eV": 0.1, "dimensions_of_bonding": 3, "is_polar": false, "nearest_neighbours_Å": {"Mo–O": 1.78, "Yb–O": 2.36, "Ag–O": 2.47}, "neighbours": {"Ag": "8 O (4 at 2.47 and 4 at 2.49 Å) [AgO₈ triangular dodecahedron]", "Yb": "8 O at 2.36 Å [YbO₈ triangular dodecahedron]", "Mo1": "4 O at 1.78 Å [MoO₄ tetrahedron]", "Mo2": "4 O at 1.78 Å [MoO₄ tetrahedron, angles 105 to 118°]", "O1": "1 Mo at 1.78 Å, 1 Yb at 2.36 Å and 1 Ag at 2.49 Å", "O2": "1 Mo at 1.78 Å, 1 Yb at 2.36 Å and 1 Ag at 2.47 Å"}, "shortest_distances_of_other_pairs_Å": {"Ag–Mo": 3.66, "Yb–Mo": 3.66, "Ag–Yb": 3.82, "Mo–Mo": 3.82}, "lowest_mixture_of_other_formulas": [{"formula": "Yb2Mo3O12", "space_group": "C2/c", "share_of_atoms": 0.708, "formation_energy_eV_per_atom": -2.578, "structure_is_by_analogy": true}, {"formula": "Ag2MoO4", "space_group": "Fd-3m", "share_of_atoms": 0.292, "formation_energy_eV_per_atom": -1.314, "structure_is_from": "the Materials Project"}], "energy_above_that_mixture_meV_per_atom": -21}, "structure": {"cell": {"a": 5.183, "c": 11.241}, "sites": [["Ag", "2a", 0, 0, 0], ["Yb", "2c", 0, 0.5, 0.25], ["Mo", "2b", 0, 0, 0.5], ["Mo", "2d", 0, 0.5, 0.75], ["O", "8g", 0.1452, 0.2431, 0.4099], ["O", "8g", 0.1665, 0.7435, 0.8312]], "relaxed_in": "r²SCAN", "before_relaxation": {"source": "a calculated one from the Alexandria database", "space_group": "I-4", "cell": {"a": 5.29, "c": 11.5}, "sites": [["Ag", "2a", 0, 0, 0], ["Yb", "2c", 0, 0.5, 0.25], ["Mo", "2b", 0, 0, 0.5], ["Mo", "2d", 0, 0.5, 0.75], ["O", "8g", 0.1464, 0.2431, 0.4116], ["O", "8g", 0.1625, 0.7423, 0.8324]]}}, "notes_on_the_results": {"notes": ["Through its 8 O, Ag shares edges with 4 Yb, and corners with 8 Mo. Through its 8 O, Yb shares edges with 4 Ag, and corners with 8 Mo. Through its 4 O, each Mo shares corners with 4 Ag and 4 Yb.", "The band gap is indirect, from a point near k = (0.11, 0.06, 1) to Γ. Both edges of the gap belong to the minority spin. The least direct gap within one spin lies at the zone-boundary point k = (0, 0, 1). Here k is in the reciprocal axes of the conventional cell.", "Spin–orbit coupling changes the gap by at most a third, and on average narrows the direct gaps by under a third of the least one, so the bands are taken not to be inverted by it."]}, "run_times": {"relaxation_and_ground_state": ["The learned potential PET-MAD, first guess at the structure, which DFT may not use (12 atoms): 12 s on 4 vCPUs (AMD EPYC).", "r²SCAN single point, 5 runs (12 atoms): from 12 s (128 k-points, light settings) to 71 s (245 k-points, spin-polarised) on 4 vCPUs (Intel Xeon), summing to 3.2 min.", "r²SCAN single point, 4 runs (24 atoms, spin-polarised): from 12 s (64 k-points, light settings) to 39 s (128 k-points) on 16 vCPUs (Intel Xeon), summing to 1.9 min.", "r²SCAN relaxation (12 atoms, 245 k-points, spin-polarised, 6 steps): 23 s on 16 vCPUs (Intel Xeon).", "r²SCAN single point with band energies, 2 runs (12 atoms, 256 k-points, spin-polarised): 19 s (bands at 16 k-points) and 25 s (bands at 144 k-points) on 16 vCPUs (Intel Xeon).", "r²SCAN single point with band energies (12 atoms, 75 k-points, bands at 14 k-points, spin-polarised): 26 s on 4 vCPUs (Intel Xeon).", "r²SCAN+SOC single point with band energies, 2 runs (12 atoms, 75 k-points): 32 s (bands at 14 k-points) and 42 s (with a search for the band edges over many further k-points) on 16 vCPUs (Intel Xeon).", "Together these used 84 vCPU-minutes."]}}